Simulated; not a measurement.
{"formula": "La3Rh2Si4", "space_group": "C2/m", "property": "plasma frequency and Fermi velocity", "method": {"name": "r²SCAN", "program": "The DFT code and BoltzTraP2 26.3.1", "known_error": "In our tests on 28 metals, its plasma frequencies missed the measured ones by 13% in the median and were mostly too high, most of all in the magnets Fe and FeSn, at 1.7 and 2.6 times the measured."}, "notes": ["BoltzTraP2 interpolated the bands from 757 irreducible k-points. The sums over the Fermi surface are at 300 K, without spin–orbit coupling. The plasma frequency is Drude's, unscreened. All electrons are taken to have one mean free path λ, which isn't calculated. Correlations that make electrons heavier are left out."], "structure": {"cell": {"a": 11.628, "b": 4.049, "c": 8.479, "beta": 99.09}, "sites": [["La", "2a", 0, 0, 0], ["La", "4i", 0.3322, 0, 0.3379], ["Rh", "4i", 0.3944, 0, 0.7258], ["Si", "4i", 0.0495, 0, 0.3843], ["Si", "4i", 0.2747, 0, 0.9326]], "relaxed_in": "r²SCAN", "starting_structure": "a calculated one from the Alexandria database"}, "values": {"plasma_frequency_eV": 3.05, "rms_fermi_velocity_1e5_m_per_s": 3.53, "resistivity_times_mean_free_path_1e-16_ohm_m2": 20.3, "lowest_plasma_frequency_eV": 2.13, "highest_plasma_frequency_eV": 4.16, "resistivity_times_mean_free_path_along_best_axis_1e-16_ohm_m2": 12.0, "resistivity_times_mean_free_path_along_worst_axis_1e-16_ohm_m2": 33.4}, "ground_state": {"method": "r²SCAN", "program": "dft", "energy_above_hull_meV_per_atom": 53, "magnetic_order": "none"}, "notes_on_the_results": {"notes": ["The plasma frequency is 4.16 eV along b, 2.47 at 14° from [10−1] and 2.13 at 4° from [101], with a root mean square of 3.05. On their own k-mesh, these sums have 0.63 states per eV and atom at the Fermi level.", "The resistivity times λ is 12.0 × 10⁻¹⁶ Ω m² along b, 28.8 at 19° from [10−1] and 33.4 along [101], with a harmonic mean of 20.3."]}, "run_times": {"this_property": ["r²SCAN single point with band energies, 5 runs (9 atoms, 240 k-points): from 12 s (bands at 112 k-points) to 25 s (bands at 757 k-points) on 16 vCPUs (AMD EPYC), summing to 94 s.", "BoltzTraP2, band interpolation and Boltzmann transport, 3 runs (9 atoms): from 2 s (5 bands, 112 irreducible k-points) to 5 s (6 bands, 757 irreducible k-points) on 4 vCPUs (Intel Xeon), summing to 10 s.", "Together these used 26 vCPU-minutes."]}}